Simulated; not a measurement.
{"formula": "Y2MgSe4", "space_group": "Fd-3m", "property": "surface energy and band edges", "of": {"face": "(1 0 0)", "terminations": ["half a plane of Mg, with Y2Se4 at 1.45 Å beneath it as cut", "half a plane of Mg, with Y2Se4 at 1.45 Å beneath it as cut"]}, "method": {"name": "r²SCAN+rVV10 on a slab, with HSE06 for the band edges that are marked so", "program": "dft", "known_error": "In our tests on ten faces, ionisation energies were on average 0.4 eV off in HSE06 and 0.8 in r²SCAN, and up to 1.1 and 1.7 too low (MgO), and seven faces' affinities 0.3 and 0.4 eV off on average, and up to 0.9 and 1.2; the surface energy is untested."}, "notes": ["The cut leaves half of one plane on each side, and a face that ends in a whole plane can have very different values.", "The cut breaks 6.0 Y–Se (2.85 Å) and 3.0 Mg–Se (2.59 Å) bonds per nm², for the two new faces together.", "The slab's two sides end in the same planes, but their atoms may lie differently, so its energy and stress are their means, and any pair of numbers has one for each.", "The slab is bare and stoichiometric. A learned potential (PET-OMat) chose its cut and starting positions, from which r²SCAN+rVV10 relaxed it, with its middle held. A reconstruction may have been missed.", "The remaining notes are on the crystal's structure and ground state.", "The gap in r²SCAN+rVV10 is typically 20 to 30% too narrow, by our tests."], "caution": "Some of these results are doubtful; see the notes after them.", "structure": {"origin_choice": 2, "cell": {"a": 11.588}, "sites": [["Y", "16c", 0, 0, 0], ["Mg", "8b", 0.375, 0.375, 0.375], ["Se", "32e", 0.2459, 0.2459, 0.2459]], "relaxed_in": "r²SCAN+rVV10", "starting_structure": "a calculated one from the Materials Project", "slab": {"atoms": 84, "thickness_A": 17.4, "surface_cell": {"a": 8.19, "b": 16.39, "gamma": 90.0}}}, "values": {"mean_surface_energy_J_per_m2": 0.63, "ionisation_energy_eV": [5.66, 5.67], "electron_affinity_eV": [3.89, 3.91], "ionisation_energy_hse06_eV": [5.92, 5.93], "electron_affinity_hse06_eV": [3.75, 3.76], "mean_tensile_surface_stress_averaged_over_directions_N_per_m": 1.3, "outer_atoms_move_out_from_slab_middle_A": [{"Mg": -1.81}, {"Mg": -1.83}]}, "ground_state": {"method": "r²SCAN+rVV10", "program": "dft", "energy_above_hull_meV_per_atom": 7, "magnetic_order": "none"}, "notes_on_the_results": {"notes": ["Relaxing forms new Mg–Se bonds of 2.59 Å in place of severed ones.", "It moves Mg atoms by up to 2.9 Å, so the values are of a face that has rearranged, and may no longer end as it was cut."]}, "run_times": {"this_property": ["The learned potential PET-OMat, first guess at the structure, which DFT may not use (14 atoms): 9 s on 4 vCPUs (AMD EPYC).", "The learned potential PET-OMat, screening and relaxations of candidate slabs, 3 runs (at most 128 atoms): from 56 s (1 face) to 5.3 min (8 faces) on 16 vCPUs, summing to 7.5 min.", "r²SCAN+rVV10 single point, 15 runs: from 22 s (56 atoms, 2 k-points, cell with vacuum) to 9.0 min (84 atoms, 28 k-points, cell with vacuum) on 16 vCPUs, summing to 26 min.", "r²SCAN+rVV10 single point, 3 runs: from 13 s (14 atoms, 36 k-points) to 38 s (28 atoms, 30 k-points) on 4 vCPUs (AMD EPYC), summing to 84 s.", "r²SCAN+rVV10 relaxation in a fixed cell, 6 runs (cell with vacuum): from 46 s (42 atoms, 4 k-points, 6 steps) to 2.2 min (84 atoms, 4 k-points, 8 steps) on 16 vCPUs (AMD EPYC), summing to 8.7 min.", "r²SCAN+rVV10 single point with band energies, 3 runs (6 k-points, cell with vacuum): from 2.8 min (70 atoms, bands at 14 k-points) to 5.2 min (84 atoms, bands at 14 k-points) on 16 vCPUs, summing to 13 min.", "r²SCAN+rVV10 single point with band energies, 2 runs (14 atoms, bands at 1 k-point): 8 s (16 k-points) and 9 s (3×3×3 k-mesh) on 4 vCPUs (AMD EPYC).", "HSE06 single point (14 atoms, 3×3×3 k-mesh): 15 s on 16 vCPUs (AMD EPYC).", "HSE06 single point, 3 runs (cell with vacuum): from 26 min (56 atoms, 2 k-points) to 45 min (42 atoms, 4 k-points) on 16 vCPUs (AMD EPYC), summing to 1.7 h.", "Together these used 42 vCPU-hours.", "These runs were for 4 cuts of its faces together."]}}